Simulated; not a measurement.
{"formula": "BaRuO3", "space_group": "P6_3/mmc", "property": "Mössbauer parameters", "of": {"nucleus": "99Ru"}, "method": {"name": "r²SCAN", "program": "dft", "known_error": "In our tests its isomer shifts missed 11 measured ones by 0.06 mm/s on average, of a range of 1.9."}, "notes": ["The parameters are for atoms at rest. Velocities are for the γ ray of 89.4 keV. The coupling is eQVzz, for the excited level's tabulated quadrupole moment Q of +231 mb (Stone, IAEA, INDC(NDS)-0833, 2021). A site's number counts its element's sites in the structure's order.", "The hyperfine field rests on the calculated magnetic order, leaves out its orbital and dipolar parts, which can be as large, and isn't given as a value. In our tests on two oxides, with parallel spins, it was 0.9 and 2.9 times the measured one.", "The isomer shift is against Ru metal, from the density at the nucleus by a straight line that is fitted to the measured shifts of 11 sites. Four of those are complex ions, which we calculated in salts of our own choice. We haven't compared this nucleus's calculated couplings with measured ones.", "The gradients are those of the magnetic state, whose order, uneven filling of the orbitals or slight distortion can give a site a gradient or an asymmetry that the structure's symmetry forbids.", "The gradient at Ru depends on how its open d shell is filled, which spin–orbit coupling, left out here, can change. In our tests on four salts of Fe with nearly degenerate d orbitals, the splittings were mostly 1.6 to 3 times too large.", "The remaining notes are on the crystal's structure and ground state.", "The measured crystal that matches it was made under high pressure, and may be only metastable at normal pressure.", "Without a U, r²SCAN can turn an insulating oxide or halide with moments into a metal.", "r²SCAN can give a metal moments that are too large, or that the real one lacks, and can choose the wrong order."], "caution": "The crystal's structure or ground state is in some doubt; see the notes after the results.", "values": {"sites": {"Ru1": {"isomer_shift_mm_per_s": -0.33, "quadrupole_coupling_mm_per_s": 0.04, "Vzz_1e21_V_per_m2": 0.55, "asymmetry": 0, "Vzz_axis": "along c", "contact_hyperfine_field_T": null}, "Ru2": {"isomer_shift_mm_per_s": -0.34, "quadrupole_coupling_mm_per_s": -0.11, "Vzz_1e21_V_per_m2": -1.46, "asymmetry": 0, "Vzz_axis": "along c", "contact_hyperfine_field_T": null}}, "mean_isomer_shift_mm_per_s": -0.33}, "structure": {"cell": {"a": 5.744, "c": 14.124}, "sites": [["Ba", "2b", 0, 0, 0.25], ["Ba", "4f", "1/3", "2/3", 0.0906], ["Ru", "2a", 0, 0, 0], ["Ru", "4f", "1/3", "2/3", 0.6564], ["O", "6h", 0.5148, 0.0296, 0.25], ["O", "12k", 0.1645, 0.329, 0.5801]], "relaxed_in": "r²SCAN", "starting_structure": "a measured one from the Crystallography Open Database"}, "ground_state": {"method": "r²SCAN", "program": "dft", "energy_above_hull_meV_per_atom": 0, "magnetic_order": "ferromagnetic"}, "notes_on_the_results": {"notes": ["At Ru1, a coarser mesh of k-points changes the quadrupole coupling by 0.01 mm/s.", "At Ru1 the calculation gives a contact hyperfine field of −36.6 T, counted as positive along the crystal's net spin moment.", "At Ru2, a coarser mesh of k-points changes the quadrupole coupling by 0.01 mm/s.", "At Ru2 the calculation gives a contact hyperfine field of −31.5 T, counted as positive along the crystal's net spin moment.", "By Löwdin's projections, Ru1's d orbitals hold 6.23 electrons, and dxy + dx²−y² − (dxz + dyz)/2 − dz² is −0.02, with z along the axis of Vzz; Ru2's d orbitals hold 6.30 electrons, and dxy + dx²−y² − (dxz + dyz)/2 − dz² is +0.01, with z along the axis of Vzz. These counts move charge from anions to cations, so they compare only between sites with like neighbours, and to about 0.03 electron. A positive imbalance makes Vzz more positive, but uneven p orbitals, which aren't counted, often outweigh it.", "The remaining notes are on the crystal's structure and ground state.", "The Ru ions lie on a symmetry axis and, by a rough count from the net moment, may have their d level partly filled, and no run started from a Jahn–Teller distortion that alternates from ion to ion. So r²SCAN could have missed a gap that needs such a distortion, or an order of the orbitals or charges.", "The ground state leaves out spin–orbit coupling, which is strong on Ru, and can change or remove the moments, and with them the order and any gap."]}, "run_times": {"this_property": ["r²SCAN single point with electric field gradients, 2 runs (30 atoms, spin-polarised): 23 s (147 k-points) and 30 s (324 k-points) on 16 vCPUs (AMD EPYC).", "r²SCAN single point (30 atoms, 324 k-points, spin-polarised): 37 s on 16 vCPUs (AMD EPYC).", "Together these used 24 vCPU-minutes."]}}